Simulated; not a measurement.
{"formula": "La2NiO4", "space_group": "Cmce", "property": "surface energy and band edges", "of": {"face": "(1 1 0)", "termination": "half a plane of Ni, with La at 0.68 Å beneath it as cut"}, "method": {"name": "r²SCAN+U (U = 2.4 eV on Ni) on a slab, with HSE06 for the band edges that are marked so", "program": "dft", "known_error": "Magnets with a gap are untested, and on ten faces of other crystals ionisation energies were on average 0.8 eV too low in r²SCAN and 0.4 eV off in HSE06, and up to 1.7 and 1.1 too low. No slab in those tests had a U."}, "notes": ["The slab was started in the crystal's magnetic order, and no other was tried at the face.", "The band edges are the crystal's own, and leave out the face's states in the gap.", "The moments are sizes, for each element's outermost atoms, however deep those lie. Each is within a sphere whose radius is about 0.4 of its atom's shortest bond, so a change in that bond at the face changes the value by that alone.", "The cut leaves half of one plane on each side, and a face that ends in a whole plane can have very different values.", "The cut breaks 21.0 La–O (2.53 to 2.79 Å) and 7.9 Ni–O (1.97 to 2.23 Å) bonds per nm², for the two new faces together.", "With a U, the d or f electrons at a face may have several states, and no other was sought.", "The slab is bare and stoichiometric. A learned potential (PET-OMat) chose its cut and starting positions, from which r²SCAN+U relaxed it, with its middle held. A reconstruction may have been missed.", "The remaining notes are on the crystal's structure and ground state.", "In our tests on oxides of divalent Mn or Ni, the gap in r²SCAN with a U was mostly too narrow, by up to 1.8 eV.", "r²SCAN+U can choose the wrong magnetic order, or give one to a crystal that really has none."], "values": {"surface_energy_J_per_m2": 1.17, "ionisation_energy_eV": 3.2, "electron_affinity_eV": 0.72, "ionisation_energy_hse06_eV": 3.67, "electron_affinity_hse06_eV": 0.25, "gap_at_face_eV": 1.88, "empty_surface_states_below_conduction_bottom_eV": 0.6, "tensile_surface_stress_averaged_over_directions_N_per_m": 0.1, "outer_atoms_move_out_from_slab_middle_A": {"Ni": -0.27}, "moment_within_spheres_of_topmost_atoms_μB": {"Ni": 1.44}, "their_moment_within_spheres_in_the_crystal_μB": {"Ni": 1.61}}, "structure": {"cell": {"a": 5.475, "b": 12.445, "c": 5.609}, "sites": [["La", "8f", 0, 0.1366, 0.4873], ["Ni", "4a", 0, 0, 0], ["O", "8e", 0.25, 0.4866, 0.25], ["O", "8f", 0, 0.1778, 0.0526]], "relaxed_in": "r²SCAN+U (U = 2.4 eV on Ni)", "starting_structure": "a measured one from the Crystallography Open Database", "slab": {"atoms": 112, "thickness_A": 20.0, "surface_cell": {"a": 6.8, "b": 11.22, "gamma": 90.0}}}, "ground_state": {"method": "r²SCAN+U", "program": "dft", "energy_above_hull_meV_per_atom": 10, "magnetic_order": "antiferromagnetic"}, "run_times": {"this_property": ["The learned potential PET-OMat, first guess at the structure, which DFT may not use (14 atoms): 13 s on 4 vCPUs (AMD EPYC).", "The learned potential PET-OMat, screening and relaxations of candidate slabs, 4 runs (at most 96 atoms): from 56 s (1 face) to 3.5 min (13 faces) on 16 vCPUs, summing to 8.2 min.", "r²SCAN+U relaxation in a fixed cell, 5 runs (spin-polarised, cell with vacuum): from 1.7 min (28 atoms, 9 k-points, 6 steps) to 44 min (84 atoms, 6 k-points, 8 steps) on 16 vCPUs, summing to 86 min.", "r²SCAN+U relaxation in a fixed cell (112 atoms, 6 k-points, spin-polarised, cell with vacuum, 5 steps): 31 min on 32 vCPUs (Intel Xeon).", "r²SCAN+U single point, 10 runs (spin-polarised): from 32 s (28 atoms, 40 k-points) to 13 min (84 atoms, 8 k-points, cell with vacuum) on 16 vCPUs, summing to 33 min.", "r²SCAN+U single point (14 atoms, 4×4×4 k-mesh, spin-polarised): 21 s on 4 vCPUs (AMD EPYC).", "r²SCAN+U single point (112 atoms, 6 k-points, spin-polarised, cell with vacuum): 5.1 min on 32 vCPUs (AMD EPYC).", "r²SCAN+U single point with band energies (42 atoms, 16 k-points, bands at 38 k-points, spin-polarised, cell with vacuum): 4.2 min on 16 vCPUs (Intel Xeon).", "r²SCAN+U single point with band energies (14 atoms, 36 k-points, bands at 1 k-point, spin-polarised): 15 s on 4 vCPUs (AMD EPYC).", "r²SCAN+U single point with band energies, 2 runs (spin-polarised, cell with vacuum): 8.9 min (112 atoms, 6 k-points, bands at 17 k-points) and 17 min (84 atoms, 8 k-points, bands at 18 k-points) on 32 vCPUs.", "HSE06 single point with band energies (14 atoms, 36 k-points, bands at 2 k-points, spin-polarised): 3.1 min on 16 vCPUs (Intel Xeon).", "HSE06 single point, 2 runs (spin-polarised, cell with vacuum): 21 min (28 atoms, 9 k-points) and 54 min (56 atoms, 3 k-points) on 16 vCPUs (Intel Xeon).", "HSE06 single point (84 atoms, 4 k-points, spin-polarised, cell with vacuum): 2.6 h on 32 vCPUs (Intel Xeon).", "Together these used 171 vCPU-hours.", "These runs were for 3 cuts of its faces together."]}}